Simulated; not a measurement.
{"formula": "MgZn3S4", "space_group": "P-43m", "property": "point defect", "of": {"defect": "Li on Zn's site"}, "method": {"name": "HSE06 supercell at one k-point, with the atoms held where r²SCAN left them after a search in PBEsol, and corrected for its size", "program": "VASP 6.6.1, with our DFT code for the band gap and the permittivities, and pydefect 0.10.1 for the correction", "known_error": "Only two deep acceptors' levels were checked, which were 0.06 and 0.13 eV deeper than measured; it binds localised holes less deeply than our study in r²SCAN, by up to 2 eV in the widest gaps."}, "notes": ["Charges from +1 to −1 were calculated, in a supercell of 48 atoms whose images lie 9.5 Å apart. There, at one mean-value k-point, away from Γ, VASP relaxed eight defect structures with PBEsol, and then, with r²SCAN, the best at each charge that the defect held. A relaxation stops, often at its first step in the second functional, once it is predicted to gain under 4 meV more in the first or 8 meV in the second, and that gain is counted. One that runs out of steps may have up to 50 meV left. The size correction (after Kumagai and Oba) uses a static permittivity of 8.0.", "This Li has no valence electron left to give once the defect's charge is −1, so at +1 the further holes are on the host's atoms. Only the nearest neighbours are listed, so longer bonds may be left out.", "The remaining notes are on the crystal's structure and ground state.", "The gap in r²SCAN is typically 20 to 30% too narrow, by our tests."], "caution": "Some of these results are doubtful; see the notes after them.", "structure": {"cell": {"a": 5.458}, "sites": [["Mg", "1a", 0, 0, 0], ["Zn", "3c", 0, 0.5, 0.5], ["S", "4e", 0.2562, 0.2562, 0.2562]], "relaxed_in": "r²SCAN", "starting_structure": "a calculated one from the Materials Project"}, "values": {"host_band_gap_eV": 3.57, "stable_charges": null, "transition_levels": [{"charges": "+1/0", "above_valence_band_eV": null, "below_conduction_band_eV": null}, {"charges": "0/-1", "above_valence_band_eV": null, "below_conduction_band_eV": null}]}, "ground_state": {"method": "r²SCAN", "program": "our DFT code", "energy_above_hull_meV_per_atom": 19, "magnetic_order": "none"}, "notes_on_the_results": {"notes": ["VASP then ran HSE06 on four of the defect's structures and on the perfect cell, with the atoms held. Those are the states that were stable in r²SCAN or might become so, and the hybrid hasn't tested any other charge. The valence-band top is the perfect cell's highest level, moved by r²SCAN's step from its k-point to the true top, and the gap of 3.6 eV is HSE06's by our DFT code.", "As the Fermi level rises through the gap, the defect's charge seems to go from +1 to 0, then −1. (+1/0) isn't settled: at a charge of 0, the study in r²SCAN, with self-interaction taken out, traps its hole, and the hybrid binds it less than that study does, and by under 0.6 eV if at all, on a structure from that study. The charge of +1 may not be stable at all, since the state at a charge of 0 may lie lower. (0/−1) isn't settled: at a charge of 0, the study in r²SCAN, with self-interaction taken out, traps its hole, and the hybrid binds it less than that study does, and by under 0.6 eV if at all, on a structure from that study. Whatever that state's energy, the charges +1 and −1 cross 0.21 eV above the valence-band top and 3.36 eV below the conduction-band bottom, so the acceptor level is at least that deep.", "Counting from the valence-band top, the study from r²SCAN's energies, in the same gap, has (0/−1) at 0.50 eV. That study's energy at a charge of 0 isn't plain r²SCAN's, whose self-interaction tends to spread a carrier. The trapped hole's energy is taken from its orbital, as calculated in the same structure without that carrier.", "At a charge of −1, it has 4 S at 2.39 Å, where Zn had 4 S at 2.34 Å. At a charge of +1, it has 4 S at 2.28 to 2.43 Å, where Zn had 4 S at 2.34 Å, and lies 0.5 Å off the site, and 2 S atoms have moved 0.8 to 0.9 Å off their sites, and two S have formed a bond of 2.15 Å.", "With self-interaction taken out, the study in r²SCAN traps a hole 0.50 eV from the valence-band top, at a charge of 0. Methods can differ by half an eV or more on such a carrier, even on one structure.", "These further numbers aren't settled. A state at a charge of 0 isn't counted, since a carrier is bound less than in r²SCAN with its self-interaction taken out. If it is counted, then by HSE06's own states, at +1, 0 and −1, the metastable (0/−1) lies 0.14 eV above the valence-band top.", "No starting structure put a second hole into the first one's distortion, so a state with two may lie lower than any here, which would deepen its level or add one.", "HSE06 often makes so wide a gap too narrow, by a few tenths of an eV or, in the widest, by over 2 eV, so levels may lie further from one edge or both than is given, and one just inside the true gap may be missed."]}, "run_times": {"this_property": ["Our DFT code, r²SCAN single point (8 atoms, 54 k-points): 6 s on 4 vCPUs (AMD EPYC).", "Our DFT code, HSE06 single point with band energies (8 atoms, 54 k-points, bands at 1 k-point): 13 s on 16 vCPUs (AMD EPYC).", "Our DFT code, r²SCAN single point with band energies (8 atoms, 108 k-points, bands at 4 k-points): 4 s on 4 vCPUs (AMD EPYC).", "Our DFT code, r²SCAN DFPT Γ-point phonons, permittivity and Born charges with their ground state (8 atoms, 5×5×5 k-mesh, further k-points of its own for the field's response): 27 s on 16 vCPUs (Intel Xeon).", "pydefect, finite-size charge corrections, 15 runs: 2 to 3 s each on 4 vCPUs (Intel Xeon), summing to 31 s.", "Its runs, timed or not, include those on the perfect crystal, and the semilocal search for the defect's structures."]}}